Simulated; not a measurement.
{"formula": "C8H5NiS3Se2", "space_group": "P2_1", "property": "band gap", "method": {"name": "HSE06, without phonons or spin–orbit coupling", "program": "dft", "known_error": "In our tests on 44 magnetic insulators of 3d metals, HSE06 missed the measured gap, mostly an edge of absorption, by 0.7 eV on average, and was usually too wide."}, "notes": ["Whether the gap is direct is judged in the zone of the magnetic cell, which is twice as large as the crystal's primitive cell and folds its bands.", "HSE06 can open a false gap in a magnetic chalcogenide, pnictide or intermetallic compound of V, Cr, Fe, Co or Ni that is really a metal, or make a real gap far too wide: in one of our tests three times the measured one.", "The remaining notes are on the crystal's structure and ground state.", "r²SCAN+rVV10 can choose the wrong magnetic order, or give one to a crystal that really has none."], "values": {"band_gap_eV": 1.42, "gap_type": "indirect, but nearly direct", "least_direct_gap_eV": 1.45, "sizes_of_the_largest_moments_within_atomic_spheres_μB": {"Ni": 0.63}}, "structure": {"cell": {"a": 5.935, "b": 7.896, "c": 11.787, "beta": 98.74}, "sites": [["Ni", "2a", 0.0366, 0.0028, 0.2683], ["C", "2a", 0.0409, 0.67, 0.872], ["C", "2a", -0.0085, 0.8794, 0.1101], ["C", "2a", 0.1052, 0.0394, 0.1016], ["C", "2a", 0.1694, 0.0329, 0.5382], ["C", "2a", 0.2249, 0.4123, 0.8593], ["C", "2a", 0.2414, 0.5911, 0.8431], ["C", "2a", 0.3588, 0.9587, 0.5075], ["C", "2a", 0.444, 0.9867, 0.7302], ["H", "2a", -0.0011, 0.3035, 0.1328], ["H", "2a", 0.0633, 0.7564, 0.0974], ["H", "2a", 0.2731, 0.0556, 0.0783], ["H", "2a", 0.3512, 0.3188, 0.8459], ["H", "2a", 0.383, 0.6568, 0.8153], ["Se", "2a", 0.0861, 0.5846, 0.5699], ["Se", "2a", 0.3718, 0.8998, 0.3547], ["S", "2a", 0.1733, 0.0644, 0.6836], ["S", "2a", 0.4254, 0.4097, 0.3811], ["S", "2a", 0.4332, 0.4914, 0.1335]], "relaxed_in": "r²SCAN+rVV10", "starting_structure": "a measured one from the Crystallography Open Database"}, "ground_state": {"method": "r²SCAN+rVV10", "program": "dft", "energy_above_hull_meV_per_atom": 309, "band_gap_eV": 0.58, "magnetic_order": "antiferromagnetic"}, "run_times": {"this_property": ["HSE06 single point with band energies (76 atoms, 9 k-points, bands at 3 k-points, spin-polarised): 3.1 min on 32 vCPUs (Intel Xeon)."]}}